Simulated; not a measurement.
{"formula": "MgIn2O4", "space_group": "P4_122", "property": "Seebeck coefficient against doping and temperature", "of": {"carriers": "electrons"}, "method": {"name": "Boltzmann equation at a constant relaxation time, on HSE06's bands with spin–orbit coupling, as our own script fitted them to its levels and r²SCAN's", "program": "The DFT code and BoltzTraP2 26.3.1", "known_error": "In our only tests with gaps over 1 eV in r²SCAN, on three oxides and TiCoSb, whose gaps reach 2.2 eV, it fell short of all 14 measured coefficients, typically by a third. Our checks add no k-points between the lines that a note describes, so a value can occasionally be off by several times what they show, above all where many bands cross near an edge, as in a supercell."}, "notes": ["Each mass is that of one parabolic band with as many electrons and the same conductivity or Seebeck coefficient.", "The values without an axis are for grains of all orientations side by side.", "While one sign of carrier conducts, the coefficient depends on how the relaxation time changes with energy, and not on its length. The second set of values has scattering in proportion to the density of states, which in doped crystals missed measurements by more, nearly always falling short, and sometimes had the wrong sign.", "The highest power factor is sought among the dopings of 10¹⁷ to 10²¹ per cm³ that give the coefficient the carriers' own sign, and leave the Fermi level within 0.5 eV of the gap.", "Doping only moves the Fermi level in the static crystal's bands, which is crude at 10²¹ per cm³. Phonon drag and polarons are left out, and whether the crystal can be so doped or so heated isn't calculated.", "The remaining notes are on the crystal's structure and ground state.", "The gap of an oxide of Zn, Cd, In or tetravalent Sn in r²SCAN is often half the real one."], "values": {"net_doping_per_cm3": [1e+18, 1e+19, 1e+20, 1e+21], "seebeck_coefficient_microvolt_per_K": {"300 K": [-323, -143, -39, null], "600 K": [-413, -222, -75, null], "900 K": [-467, -273, -108, null]}, "seebeck_coefficient_with_scattering_by_density_of_states_microvolt_per_K": {"300 K": [-278, null, -21, null], "600 K": [-364, -177, -44, null], "900 K": [-416, -223, -67, null]}, "seebeck_coefficient_by_axis_microvolt_per_K": {"a": {"300 K": [-323, -143, -38, null], "600 K": [-413, -222, -75, null], "900 K": [-467, -273, -108, null]}, "c": {"300 K": [null, null, -39, null], "600 K": [-413, -222, -75, null], "900 K": [-467, -273, -108, null]}}, "conductivity_over_relaxation_time_1e18_per_ohm_m_s": {"300 K": [0.1, 1.0, 9.2, null], "600 K": [0.1, 0.99, 9.1, null], "900 K": [0.097, 0.96, 8.9, null]}, "conductivity_over_relaxation_time_by_axis_1e18_per_ohm_m_s": {"a": {"300 K": [0.1, 1.0, 9.3, null], "600 K": [0.1, 1.0, 9.1, null], "900 K": [0.097, 0.96, 8.9, null]}, "c": {"300 K": [null, 1.0, 9.1, null], "600 K": [0.099, 0.98, 9.0, null], "900 K": [0.096, 0.95, 8.8, null]}}, "fermi_level_above_the_conduction_band_bottom_eV": {"300 K": [-0.03, 0.05, 0.27, null], "600 K": [-0.12, 0.02, 0.27, null], "900 K": [-0.23, -0.04, 0.25, null]}, "conductivity_mass_in_electron_masses": {"300 K": [0.27, 0.28, 0.31, null], "600 K": [0.28, 0.28, 0.31, null], "900 K": [0.29, 0.29, 0.32, null]}, "seebeck_mass_in_electron_masses": {"300 K": [0.26, 0.27, 0.28, null], "600 K": [0.27, 0.27, 0.28, null], "900 K": [0.27, 0.27, 0.28, null]}, "highest_power_factor_over_relaxation_time_1e10_W_per_m_K2_s": {"300 K": null, "600 K": 5.8, "900 K": 11}, "doping_at_that_power_factor_per_cm3": {"300 K": null, "600 K": 3e+19, "900 K": 6e+19}, "seebeck_coefficient_at_that_power_factor_microvolt_per_K": {"300 K": null, "600 K": -133, "900 K": -135}, "gap_of_these_bands_eV": 3.05}, "structure": {"cell": {"a": 6.278, "c": 8.883}, "sites": [["Mg", "4a", 0, 0.2371, 0], ["In", "4b", 0.5, 0.2374, 0], ["In", "4c", 0.2485, 0.2485, 0.375], ["O", "8d", 0.0137, 0.2434, 0.7644], ["O", "8d", 0.2447, 0.4752, 0.9946]], "relaxed_in": "r²SCAN", "starting_structure": "a calculated one from the Open Quantum Materials Database"}, "ground_state": {"method": "r²SCAN", "program": "dft", "energy_above_hull_meV_per_atom": 27, "magnetic_order": "none"}, "notes_on_the_results": {"notes": ["The bands are r²SCAN's, corrected by a fit to HSE06's own levels at 36 k-points. Near the edges the fit misses a point that is left out of it by about 3 meV, on average.", "The bands have a gap of 3.05 eV, against a gap of 2.10 eV in r²SCAN with spin–orbit coupling.", "Within 0.3 eV of their bottom, the conduction bands have minima at Γ (one valley).", "The sums count the calculated bands' states within 1.2 eV of the band edges, with BoltzTraP2's limit on the Fermi function's argument (fd._FD_XMAX) set to 60. For the second set, our script finds the mean squared velocity at each energy in bins of 0.005 meV, on up to eight randomly shifted k-meshes.", "BoltzTraP2 interpolated the bands from 220 k-points that symmetry leaves distinct, and misses further points near the edges by about 1 meV. The crystal's lattice planes lie up to 8.9 Å apart, so each k-point near a band edge was put on a line of 12 across the zone, at right angles to those planes. As a check, the sums were repeated with lines of half as many, and with a Fourier series that is smoother from one line to the next, each time with other random shifts. That changes the given tables of Seebeck coefficients and conductivities by 5% or less, with a coefficient's size taken as at least 86 μV/K and at most 500. Any that it changes by over 5%, or doesn't give, is null, as is an axis's coefficient wherever its conductivity is. So is any mass or power factor that rests on one, or itself changes by over 10%, or whose best doping isn't settled.", "A Seebeck coefficient is also null where the Fermi level would lie over 0.5 eV beyond the gap, which wasn't calculated."]}, "run_times": {"this_property": ["r²SCAN+SOC single point with band energies, 6 runs (28 atoms, 36 k-points): from 18 s (bands at 3 k-points) to 54 s (bands at 42 k-points) on 16 vCPUs (AMD EPYC), summing to 3.7 min.", "Gaussian-process model of a hybrid's correction to the bands, 3 runs: 1 to 2 s each on 4 vCPUs (AMD EPYC), summing to 4 s.", "HSE06+SOC single point with band energies, 5 runs (28 atoms, 18 k-points, bands at 6 k-points, light settings): 1.7 to 2.1 min each on 32 vCPUs (AMD EPYC), summing to 9.6 min.", "r²SCAN+SOC single point with band energies, 2 runs (28 atoms, 36 k-points): 1.9 min (bands at 65 k-points) and 19 min (bands at 64 k-points) on 16 vCPUs (Intel Xeon).", "BoltzTraP2, band interpolation and Boltzmann transport, 3 runs (28 atoms, 42 bands): from 30 s to 50 s (both of those: 220 irreducible k-points) on 4 vCPUs (AMD EPYC), summing to 2.0 min.", "BoltzTraP2, band interpolation and search for valleys (28 atoms, 42 bands, 97 irreducible k-points): 3 s on 4 vCPUs (AMD EPYC).", "Together these used 12 vCPU-hours."]}}